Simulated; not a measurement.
{"material": "amorphous Ti₀.₆Nb₀.₄O₂.₂ on GaN", "family": "amorphous insulators on GaN and silicon carbide", "design": {"channel": "GaN", "host": "Ti", "guest": "Nb", "share": 0.4, "nitrogen": 0}, "what": "one periodic stack of amorphous Ti₀.₆Nb₀.₄O₂.₂ and GaN(0001), with two interfaces", "formula": "Ga120Nb14Ti21H18N120O86", "method": "Quenched from the melt with the learned potential PET-MAD, and partly relaxed in r²SCAN with the channel's inner planes held. The barriers use this stack's line-up, HSE06 edges for the channel, and dielectric-dependent PBE0 edges for the vibrating glass. The channel is two mirrored halves, whose backs are capped with hydrogen and face each other across a gap.", "check_against_measurements": {"summary": "Barriers for holes were compared with 18 photoemission values from three groups, mostly of simple oxides on GaN. A change of insulator within one group's values was 0.63 eV off, against 1.03 eV for predicting no change, but among the metal oxides alone it was hardly better than predicting no change. Barriers for electrons failed the same check (1.6 eV off, no better than no change), and oxynitrides, the interface's own dipole and the other properties are unchecked.", "properties": {"barrier for holes": {"bar": "missed, with an error in a change of 0.63 eV, where 0.5 was allowed and predicting no change gives 1.03", "least_change_taken_as_resolved": "0.65 eV"}}, "failed": {"barrier for electrons": "an error in a change of 1.63 eV, against a bar of 0.50 and 1.60 for predicting no change"}}, "known_limit": "Against 12 measured cases on GaN and SiC, ten of this method's conduction edges were within about 0.8 eV, as often high as low. MgO's was about 3 eV too low, and that of an oxide of Al and Ti 1.5 eV too high. So a change in the barrier for electrons between insulators was no better than predicting none.", "caveats": ["By our own rule, a cell is partly crystallised if its cations' strongest Bragg peak is over half a perfect crystal's. Glassy ones have 0.15 to 0.4 of it, and some lie between.", "The hybrid's gaps of these glasses can miss those of real films by about 2 eV either way. Silica's is 9.9 eV against a measured 8.9 (Afanas'ev and Stesmans, 2000), and MgO's barriers on GaN are 2.3 eV for holes and 0.1 for electrons, against a measured 1.2 and 2.8 (Supardan and colleagues, 2019)."], "against_photoemission": "This very pair wasn't compared. In the check's TiO₂ on GaN, the insulator's conduction edge over the channel's valence edge is 0.53 eV above one group's measured value, and the barrier for holes is 0.34 eV above one group's measured value. This design may miss by another amount.", "quench_ps": 13.8, "partly_crystallised": false, "strongest_bragg_peak_of_the_cations": 0.2, "barriers_ev": {"electrons": 0.593, "holes": 1.254}, "r2scan_gap_at_one_k_point_ev": 2.42, "largest_force_left_ev_angstrom": 0.07, "structure_from_learned_potential": {"lattice_angstrom": [[9.567, 5.524, 0.0], [-9.567, 5.524, 0.0], [0.0, 0.0, 49.066]], "sites_fractional": [["Ga", 0.9916, 0.4963, 0.5693], ["Ga", 0.163, 0.8334, 0.57], ["Ga", 0.9957, 0.9977, 0.5721], ["Ga", 0.1644, 0.3432, 0.577], ["Ga", 0.3271, 0.6693, 0.5722], ["Ga", 0.3348, 0.1694, 0.5733], ["Ga", 0.4972, 0.4998, 0.5707], ["Ga", 0.6626, 0.8338, 0.5716], ["Ga", 0.4972, 0.9972, 0.5709], ["Ga", 0.6608, 0.3314, 0.5704], ["Ga", 0.8313, 0.6653, 0.5718], ["Ga", 0.8329, 0.1662, 0.5703], ["N", 0.1593, 0.6656, 0.5576], ["N", 0.3322, 0.0027, 0.5584], ["N", 0.1654, 0.1721, 0.5625], ["N", 0.3294, 0.502, 0.5599], ["N", 0.4947, 0.8307, 0.5581], ["N", 0.4962, 0.3317, 0.5578], ["N", 0.6655, 0.6678, 0.5593], ["N", 0.8311, 0.9988, 0.5585], ["N", 0.6636, 0.1646, 0.5583], ["N", 0.826, 0.4977, 0.5577], ["N", 0.9957, 0.8328, 0.5583], ["N", 0.0005, 0.3323, 0.5584], ["Ga", 0.1662, 0.6668, 0.5184], ["Ga", 0.3336, 0.0011, 0.5189], ["Ga", 0.167, 0.1685, 0.5206], ["Ga", 0.3317, 0.4998, 0.5198], ["Ga", 0.499, 0.8326, 0.5187], ["Ga", 0.4993, 0.3325, 0.5186], ["Ga", 0.6667, 0.6669, 0.5192], ["Ga", 0.833, 0.9996, 0.5188], ["Ga", 0.6662, 0.1663, 0.5187], ["Ga", 0.8323, 0.4999, 0.5184], ["Ga", 0.9993, 0.8331, 0.5188], ["Ga", 0.0012, 0.333, 0.519], ["N", 0.0, 0.5, 0.5059], ["N", 0.1667, 0.8333, 0.5059], ["N", 0.0, 0.0, 0.5059], ["N", 0.1667, 0.3333, 0.5059], ["N", 0.3333, 0.6667, 0.5059], ["N", 0.3333, 0.1667, 0.5059], ["N", 0.5, 0.5, 0.5059], ["N", 0.6667, 0.8333, 0.5059], ["N", 0.5, 0.0, 0.5059], ["N", 0.6667, 0.3333, 0.5059], ["N", 0.8333, 0.6667, 0.5059], ["N", 0.8333, 0.1667, 0.5059], ["Ga", 0.0, 0.5, 0.466], ["Ga", 0.1667, 0.8333, 0.466], ["Ga", 0.0, 0.0, 0.466], ["Ga", 0.1667, 0.3333, 0.466], ["Ga", 0.3333, 0.6667, 0.466], ["Ga", 0.3333, 0.1667, 0.466], ["Ga", 0.5, 0.5, 0.466], ["Ga", 0.6667, 0.8333, 0.466], ["Ga", 0.5, 0.0, 0.466], ["Ga", 0.6667, 0.3333, 0.466], ["Ga", 0.8333, 0.6667, 0.466], ["Ga", 0.8333, 0.1667, 0.466], ["N", 0.1667, 0.6667, 0.4529], ["N", 0.3333, 1.0, 0.4529], ["N", 0.1667, 0.1667, 0.4529], ["N", 0.3333, 0.5, 0.4529], ["N", 0.5, 0.8333, 0.4529], ["N", 0.5, 0.3333, 0.4529], ["N", 0.6667, 0.6667, 0.4529], ["N", 0.8333, 1.0, 0.4529], ["N", 0.6667, 0.1667, 0.4529], ["N", 0.8333, 0.5, 0.4529], ["N", 0.0, 0.8333, 0.4529], ["N", 1.0, 0.3333, 0.4529], ["Ga", 0.1667, 0.6667, 0.413], ["Ga", 0.3333, 1.0, 0.413], ["Ga", 0.1667, 0.1667, 0.413], ["Ga", 0.3333, 0.5, 0.413], ["Ga", 0.5, 0.8333, 0.413], ["Ga", 0.5, 0.3333, 0.413], ["Ga", 0.6667, 0.6667, 0.413], ["Ga", 0.8333, 1.0, 0.413], ["Ga", 0.6667, 0.1667, 0.413], ["Ga", 0.8333, 0.5, 0.413], ["Ga", 0.0, 0.8333, 0.413], ["Ga", 1.0, 0.3333, 0.413], ["N", 0.0, 0.5, 0.4], ["N", 0.1667, 0.8333, 0.4], ["N", 0.0, 0.0, 0.4], ["N", 0.1667, 0.3333, 0.4], ["N", 0.3333, 0.6667, 0.4], ["N", 0.3333, 0.1667, 0.4], ["N", 0.5, 0.5, 0.4], ["N", 0.6667, 0.8333, 0.4], ["N", 0.5, 0.0, 0.4], ["N", 0.6667, 0.3333, 0.4], ["N", 0.8333, 0.6667, 0.4], ["N", 0.8333, 0.1667, 0.4], ["Ga", 0.0, 0.5, 0.3601], ["Ga", 0.1667, 0.8333, 0.3601], ["Ga", 0.0, 0.0, 0.3601], ["Ga", 0.1667, 0.3333, 0.3601], ["Ga", 0.3333, 0.6667, 0.3601], ["Ga", 0.3333, 0.1667, 0.3601], ["Ga", 0.5, 0.5, 0.3601], ["Ga", 0.6667, 0.8333, 0.3601], ["Ga", 0.5, 0.0, 0.3601], ["Ga", 0.6667, 0.3333, 0.3601], ["Ga", 0.8333, 0.6667, 0.3601], ["Ga", 0.8333, 0.1667, 0.3601], ["N", 0.1667, 0.6667, 0.3471], ["N", 0.3333, 1.0, 0.3471], ["N", 0.1667, 0.1667, 0.3471], ["N", 0.3333, 0.5, 0.3471], ["N", 0.5, 0.8333, 0.3471], ["N", 0.5, 0.3333, 0.3471], ["N", 0.6667, 0.6667, 0.3471], ["N", 0.8333, 1.0, 0.3471], ["N", 0.6667, 0.1667, 0.3471], ["N", 0.8333, 0.5, 0.3471], ["N", 0.0, 0.8333, 0.3471], ["N", 1.0, 0.3333, 0.3471], ["H", 0.3333, 1.0, 0.3263], ["H", 0.1667, 0.1667, 0.3263], ["H", 0.3333, 0.5, 0.3263], ["H", 0.5, 0.8333, 0.3263], ["H", 0.6667, 0.6667, 0.3263], ["H", 0.6667, 0.1667, 0.3263], ["H", 0.8333, 0.5, 0.3263], ["H", 0.0, 0.8333, 0.3263], ["H", 1.0, 0.3333, 0.3263], ["Ga", 0.9969, 0.4983, 0.0005], ["Ga", 0.1626, 0.8313, 0.0011], ["Ga", 0.995, 0.9959, 0.9988], ["Ga", 0.1663, 0.3317, 0.9998], ["Ga", 0.3318, 0.6666, 0.0015], ["Ga", 0.3309, 0.1672, 0.9997], ["Ga", 0.497, 0.4999, 0.9989], ["Ga", 0.6653, 0.8353, 0.0005], ["Ga", 0.4941, 0.9971, 0.0008], ["Ga", 0.6633, 0.3352, 0.9993], ["Ga", 0.8289, 0.6655, 0.0023], ["Ga", 0.8318, 0.167, 0.9999], ["N", 0.1637, 0.6645, 0.0138], ["N", 0.3285, 0.999, 0.0135], ["N", 0.1621, 0.1622, 0.0124], ["N", 0.3321, 0.5002, 0.013], ["N", 0.4992, 0.8346, 0.0136], ["N", 0.4973, 0.3347, 0.0131], ["N", 0.6619, 0.6663, 0.0132], ["N", 0.8326, 0.0024, 0.0132], ["N", 0.6632, 0.1664, 0.0122], ["N", 0.8287, 0.4972, 0.0136], ["N", 0.9971, 0.8317, 0.0136], ["N", 0.9998, 0.3329, 0.0126], ["Ga", 0.1662, 0.6664, 0.0532], ["Ga", 0.3327, 0.0002, 0.053], ["Ga", 0.166, 0.1656, 0.0524], ["Ga", 0.3337, 0.4999, 0.0528], ["Ga", 0.5004, 0.8338, 0.0532], ["Ga", 0.4999, 0.3338, 0.0526], ["Ga", 0.6654, 0.6662, 0.0529], ["Ga", 0.8338, 0.0006, 0.0527], ["Ga", 0.6664, 0.167, 0.0524], ["Ga", 0.8325, 0.4991, 0.0531], ["Ga", 0.0001, 0.8338, 0.0531], ["Ga", 0.0004, 0.3333, 0.0526], ["N", 0.0, 0.5, 0.066], ["N", 0.1667, 0.8333, 0.066], ["N", 0.0, 0.0, 0.066], ["N", 0.1667, 0.3333, 0.066], ["N", 0.3333, 0.6667, 0.066], ["N", 0.3333, 0.1667, 0.066], ["N", 0.5, 0.5, 0.066], ["N", 0.6667, 0.8333, 0.066], ["N", 0.5, 0.0, 0.066], ["N", 0.6667, 0.3333, 0.066], ["N", 0.8333, 0.6667, 0.066], ["N", 0.8333, 0.1667, 0.066], ["Ga", 0.0, 0.5, 0.1059], ["Ga", 0.1667, 0.8333, 0.1059], ["Ga", 0.0, 0.0, 0.1059], ["Ga", 0.1667, 0.3333, 0.1059], ["Ga", 0.3333, 0.6667, 0.1059], ["Ga", 0.3333, 0.1667, 0.1059], ["Ga", 0.5, 0.5, 0.1059], ["Ga", 0.6667, 0.8333, 0.1059], ["Ga", 0.5, 0.0, 0.1059], ["Ga", 0.6667, 0.3333, 0.1059], ["Ga", 0.8333, 0.6667, 0.1059], ["Ga", 0.8333, 0.1667, 0.1059], ["N", 0.1667, 0.6667, 0.1189], ["N", 0.3333, 1.0, 0.1189], ["N", 0.1667, 0.1667, 0.1189], ["N", 0.3333, 0.5, 0.1189], ["N", 0.5, 0.8333, 0.1189], ["N", 0.5, 0.3333, 0.1189], ["N", 0.6667, 0.6667, 0.1189], ["N", 0.8333, 1.0, 0.1189], ["N", 0.6667, 0.1667, 0.1189], ["N", 0.8333, 0.5, 0.1189], ["N", 0.0, 0.8333, 0.1189], ["N", 1.0, 0.3333, 0.1189], ["Ga", 0.1667, 0.6667, 0.1588], ["Ga", 0.3333, 1.0, 0.1588], ["Ga", 0.1667, 0.1667, 0.1588], ["Ga", 0.3333, 0.5, 0.1588], ["Ga", 0.5, 0.8333, 0.1588], ["Ga", 0.5, 0.3333, 0.1588], ["Ga", 0.6667, 0.6667, 0.1588], ["Ga", 0.8333, 1.0, 0.1588], ["Ga", 0.6667, 0.1667, 0.1588], ["Ga", 0.8333, 0.5, 0.1588], ["Ga", 0.0, 0.8333, 0.1588], ["Ga", 1.0, 0.3333, 0.1588], ["N", 0.0, 0.5, 0.1718], ["N", 0.1667, 0.8333, 0.1718], ["N", 0.0, 0.0, 0.1718], ["N", 0.1667, 0.3333, 0.1718], ["N", 0.3333, 0.6667, 0.1718], ["N", 0.3333, 0.1667, 0.1718], ["N", 0.5, 0.5, 0.1718], ["N", 0.6667, 0.8333, 0.1718], ["N", 0.5, 0.0, 0.1718], ["N", 0.6667, 0.3333, 0.1718], ["N", 0.8333, 0.6667, 0.1718], ["N", 0.8333, 0.1667, 0.1718], ["Ga", 0.0, 0.5, 0.2117], ["Ga", 0.1667, 0.8333, 0.2117], ["Ga", 0.0, 0.0, 0.2117], ["Ga", 0.1667, 0.3333, 0.2117], ["Ga", 0.3333, 0.6667, 0.2117], ["Ga", 0.3333, 0.1667, 0.2117], ["Ga", 0.5, 0.5, 0.2117], ["Ga", 0.6667, 0.8333, 0.2117], ["Ga", 0.5, 0.0, 0.2117], ["Ga", 0.6667, 0.3333, 0.2117], ["Ga", 0.8333, 0.6667, 0.2117], ["Ga", 0.8333, 0.1667, 0.2117], ["N", 0.1667, 0.6667, 0.2248], ["N", 0.3333, 1.0, 0.2248], ["N", 0.1667, 0.1667, 0.2248], ["N", 0.3333, 0.5, 0.2248], ["N", 0.5, 0.8333, 0.2248], ["N", 0.5, 0.3333, 0.2248], ["N", 0.6667, 0.6667, 0.2248], ["N", 0.8333, 1.0, 0.2248], ["N", 0.6667, 0.1667, 0.2248], ["N", 0.8333, 0.5, 0.2248], ["N", 0.0, 0.8333, 0.2248], ["N", 1.0, 0.3333, 0.2248], ["H", 0.3333, 1.0, 0.2456], ["H", 0.1667, 0.1667, 0.2456], ["H", 0.3333, 0.5, 0.2456], ["H", 0.5, 0.8333, 0.2456], ["H", 0.6667, 0.6667, 0.2456], ["H", 0.6667, 0.1667, 0.2456], ["H", 0.8333, 0.5, 0.2456], ["H", 0.0, 0.8333, 0.2456], ["H", 1.0, 0.3333, 0.2456], ["Nb", 0.3756, 0.2591, 0.8853], ["Ti", 0.2724, 0.684, 0.8352], ["O", 0.0769, 0.4822, 0.7523], ["O", 0.1599, 0.0243, 0.6547], ["Nb", 0.8255, 0.1771, 0.9251], ["Ti", 0.1279, 0.5565, 0.6264], ["O", 0.6803, 0.851, 0.9635], ["O", 0.1492, 0.2844, 0.6913], ["O", 0.3805, 0.0344, 0.8172], ["Ti", 0.4265, 0.8544, 0.6895], ["O", 0.9762, 0.336, 0.9069], ["Ti", 0.3216, 0.3896, 0.9365], ["O", 0.0176, 0.8182, 0.8603], ["O", 0.4893, 0.2068, 0.7761], ["O", 0.6386, 0.8416, 0.6081], ["O", 0.0778, 0.2461, 0.7457], ["O", 0.3365, 0.9323, 0.6602], ["O", 0.1995, 0.3344, 0.9634], ["Ti", 0.9088, 0.6653, 0.8833], ["O", 0.4977, 0.4078, 0.9135], ["Nb", 0.8415, 0.5991, 0.6449], ["O", 0.0146, 0.1716, 0.647], ["O", 0.8255, 0.6636, 0.964], ["O", 0.6765, 0.3806, 0.8149], ["O", 0.9641, 0.9638, 0.6092], ["O", 0.6503, 0.4876, 0.6502], ["O", 0.2722, 0.5019, 0.9182], ["O", 0.3645, 0.1641, 0.6116], ["O", 0.831, 0.0164, 0.9175], ["Ti", 0.6481, 0.5313, 0.9348], ["O", 0.841, 0.6439, 0.6089], ["O", 0.8101, 0.5249, 0.9198], ["O", 0.2801, 0.6716, 0.6081], ["O", 0.0195, 0.8214, 0.7264], ["Nb", 0.7627, 0.2654, 0.6297], ["O", 0.3372, 0.952, 0.7095], ["O", 0.1576, 0.7447, 0.8227], ["O", 0.3603, 0.1788, 0.9626], ["O", 0.5942, 0.0511, 0.8616], ["Ti", 0.4803, 0.3549, 0.634], ["O", 0.3963, 0.3745, 0.856], ["O", 0.6425, 0.0979, 0.8045], ["Ti", 0.3084, 0.1277, 0.7928], ["O", 0.2063, 0.0168, 0.7662], ["O", 0.9869, 0.7811, 0.9139], ["Ti", 0.8121, 0.871, 0.9409], ["O", 0.6482, 0.1408, 0.9167], ["O", 0.6012, 0.9626, 0.7007], ["O", 0.7685, 0.9513, 0.6577], ["O", 0.2501, 0.7946, 0.7559], ["O", 0.4888, 0.4591, 0.6066], ["Nb", 0.184, 0.9128, 0.8415], ["Nb", 0.3615, 0.4833, 0.7965], ["O", 0.4253, 0.1399, 0.9122], ["O", 0.5652, 0.2985, 0.8677], ["Nb", 0.3017, 0.0672, 0.6814], ["O", 0.9637, 0.9587, 0.9624], ["O", 0.2437, 0.5195, 0.8172], ["O", 0.4516, 0.218, 0.6686], ["O", 0.3418, 0.3646, 0.6513], ["Ti", 0.1978, 0.9165, 0.7368], ["O", 0.7921, 0.2785, 0.7618], ["O", 0.8394, 0.1899, 0.9623], ["Ti", 0.3106, 0.8108, 0.9453], ["O", 0.8445, 0.41, 0.6554], ["O", 0.9931, 0.568, 0.8799], ["Ti", 0.0095, 0.539, 0.6842], ["O", 0.9776, 0.5142, 0.9639], ["O", 0.8815, 0.7813, 0.6581], ["O", 0.3351, 0.8691, 0.8591], ["O", 0.4778, 0.9759, 0.609], ["O", 0.1572, 0.0311, 0.8193], ["O", 0.2386, 0.2495, 0.9088], ["Ti", 0.3267, 0.9846, 0.6241], ["Nb", 0.939, 0.3029, 0.7388], ["O", 0.3577, 0.5796, 0.7644], ["Ti", 0.888, 0.7769, 0.6991], ["Nb", 0.1313, 0.5215, 0.8994], ["Ti", 0.1715, 0.3431, 0.6528], ["O", 0.7347, 0.7834, 0.7095], ["O", 0.3845, 0.7104, 0.7131], ["Nb", 0.9642, 0.9863, 0.6459], ["O", 0.4598, 0.994, 0.9628], ["O", 0.8258, 0.1688, 0.6078], ["Nb", 0.4533, 0.016, 0.8866], ["O", 0.9621, 0.9799, 0.6912], ["O", 0.2155, 0.0905, 0.7146], ["O", 0.9661, 0.4689, 0.6065], ["O", 0.498, 0.4999, 0.9608], ["O", 0.5287, 0.5342, 0.814], ["O", 0.3456, 0.7014, 0.9644], ["O", 0.134, 0.6418, 0.7089], ["Ti", 0.5068, 0.9804, 0.8276], ["O", 0.0487, 0.647, 0.6491], ["O", 0.4451, 0.7969, 0.8201], ["Ti", 0.0768, 0.1515, 0.7147], ["Ti", 0.5011, 0.1684, 0.9468], ["O", 0.1389, 0.488, 0.6618], ["Nb", 0.2495, 0.642, 0.7415], ["Ti", 0.6058, 0.9267, 0.6351], ["O", 0.1767, 0.8638, 0.607], ["Ti", 0.7626, 0.9549, 0.697], ["O", 0.647, 0.1118, 0.6496], ["O", 0.8723, 0.1117, 0.718], ["O", 0.6506, 0.3129, 0.6087], ["O", 0.41, 0.8773, 0.9118], ["O", 0.7388, 0.5865, 0.8616], ["O", 0.1607, 0.3902, 0.6143], ["Nb", 0.9666, 0.6504, 0.9425], ["O", 0.1554, 0.8121, 0.963], ["O", 0.8787, 0.6069, 0.6898], ["O", 0.2978, 0.2937, 0.7921], ["O", 0.6994, 0.6959, 0.921], ["Nb", 0.5993, 0.4403, 0.8428], ["O", 0.925, 0.3755, 0.7061], ["O", 0.4747, 0.8015, 0.6572], ["O", 0.1512, 0.6645, 0.9236], ["Ti", 0.6571, 0.2508, 0.7882], ["O", 0.3016, 0.0662, 0.8702], ["O", 0.644, 0.3306, 0.9612], ["O", 0.2363, 0.5857, 0.8681]]}, "structure_after_r2scan": {"lattice_angstrom": [[9.567, 5.524, 0.0], [-9.567, 5.524, 0.0], [0.0, 0.0, 49.066]], "sites_fractional": [["Ga", 0.9954, 0.4958, 0.5697], ["Ga", 0.1678, 0.834, 0.5704], ["Ga", 0.9999, 0.9977, 0.5719], ["Ga", 0.1688, 0.3412, 0.5765], ["Ga", 0.3313, 0.6682, 0.5718], ["Ga", 0.3393, 0.1684, 0.5731], ["Ga", 0.5023, 0.4996, 0.5707], ["Ga", 0.667, 0.8331, 0.5711], ["Ga", 0.5022, 0.997, 0.571], ["Ga", 0.6644, 0.3306, 0.5709], ["Ga", 0.8359, 0.6653, 0.5721], ["Ga", 0.837, 0.1657, 0.5703], ["N", 0.1628, 0.6652, 0.558], ["N", 0.3368, 0.0021, 0.5583], ["N", 0.1697, 0.1711, 0.5621], ["N", 0.3341, 0.5011, 0.5599], ["N", 0.4988, 0.8304, 0.5581], ["N", 0.5004, 0.3312, 0.5578], ["N", 0.6704, 0.6677, 0.5591], ["N", 0.8354, 0.9988, 0.5583], ["N", 0.6681, 0.1651, 0.5585], ["N", 0.8296, 0.4971, 0.5581], ["N", 0.0003, 0.8328, 0.5585], ["N", 0.0044, 0.3322, 0.5585], ["Ga", 0.1664, 0.6668, 0.5186], ["Ga", 0.3342, 0.001, 0.5189], ["Ga", 0.1676, 0.1685, 0.5204], ["Ga", 0.3325, 0.4996, 0.5197], ["Ga", 0.4995, 0.8328, 0.5187], ["Ga", 0.4999, 0.3325, 0.5186], ["Ga", 0.6676, 0.6669, 0.5192], ["Ga", 0.8337, 0.9998, 0.5188], ["Ga", 0.6666, 0.1665, 0.5188], ["Ga", 0.8326, 0.4998, 0.5186], ["Ga", 0.9999, 0.8331, 0.5189], ["Ga", 0.0016, 0.3331, 0.519], ["N", 0.0, 0.5, 0.5059], ["N", 0.1667, 0.8333, 0.5059], ["N", 0.0, 0.0, 0.5059], ["N", 0.1667, 0.3333, 0.5059], ["N", 0.3333, 0.6667, 0.5059], ["N", 0.3333, 0.1667, 0.5059], ["N", 0.5, 0.5, 0.5059], ["N", 0.6667, 0.8333, 0.5059], ["N", 0.5, 0.0, 0.5059], ["N", 0.6667, 0.3333, 0.5059], ["N", 0.8333, 0.6667, 0.5059], ["N", 0.8333, 0.1667, 0.5059], ["Ga", 0.0, 0.5, 0.466], ["Ga", 0.1667, 0.8333, 0.466], ["Ga", 0.0, 0.0, 0.466], ["Ga", 0.1667, 0.3333, 0.466], ["Ga", 0.3333, 0.6667, 0.466], ["Ga", 0.3333, 0.1667, 0.466], ["Ga", 0.5, 0.5, 0.466], ["Ga", 0.6667, 0.8333, 0.466], ["Ga", 0.5, 0.0, 0.466], ["Ga", 0.6667, 0.3333, 0.466], ["Ga", 0.8333, 0.6667, 0.466], ["Ga", 0.8333, 0.1667, 0.466], ["N", 0.1667, 0.6667, 0.4529], ["N", 0.3333, 1.0, 0.4529], ["N", 0.1667, 0.1667, 0.4529], ["N", 0.3333, 0.5, 0.4529], ["N", 0.5, 0.8333, 0.4529], ["N", 0.5, 0.3333, 0.4529], ["N", 0.6667, 0.6667, 0.4529], ["N", 0.8333, 1.0, 0.4529], ["N", 0.6667, 0.1667, 0.4529], ["N", 0.8333, 0.5, 0.4529], ["N", 0.0, 0.8333, 0.4529], ["N", 1.0, 0.3333, 0.4529], ["Ga", 0.1667, 0.6667, 0.413], ["Ga", 0.3333, 1.0, 0.413], ["Ga", 0.1667, 0.1667, 0.413], ["Ga", 0.3333, 0.5, 0.413], ["Ga", 0.5, 0.8333, 0.413], ["Ga", 0.5, 0.3333, 0.413], ["Ga", 0.6667, 0.6667, 0.413], ["Ga", 0.8333, 1.0, 0.413], ["Ga", 0.6667, 0.1667, 0.413], ["Ga", 0.8333, 0.5, 0.413], ["Ga", 0.0, 0.8333, 0.413], ["Ga", 1.0, 0.3333, 0.413], ["N", 0.0, 0.5, 0.4], ["N", 0.1667, 0.8333, 0.4], ["N", 0.0, 0.0, 0.4], ["N", 0.1667, 0.3333, 0.4], ["N", 0.3333, 0.6667, 0.4], ["N", 0.3333, 0.1667, 0.4], ["N", 0.5, 0.5, 0.4], ["N", 0.6667, 0.8333, 0.4], ["N", 0.5, 0.0, 0.4], ["N", 0.6667, 0.3333, 0.4], ["N", 0.8333, 0.6667, 0.4], ["N", 0.8333, 0.1667, 0.4], ["Ga", 0.0, 0.5, 0.3601], ["Ga", 0.1667, 0.8333, 0.3601], ["Ga", 0.0, 0.0, 0.3601], ["Ga", 0.1667, 0.3333, 0.3601], ["Ga", 0.3333, 0.6667, 0.3601], ["Ga", 0.3333, 0.1667, 0.3601], ["Ga", 0.5, 0.5, 0.3601], ["Ga", 0.6667, 0.8333, 0.3601], ["Ga", 0.5, 0.0, 0.3601], ["Ga", 0.6667, 0.3333, 0.3601], ["Ga", 0.8333, 0.6667, 0.3601], ["Ga", 0.8333, 0.1667, 0.3601], ["N", 0.1667, 0.6667, 0.3471], ["N", 0.3333, 1.0, 0.3471], ["N", 0.1667, 0.1667, 0.3471], ["N", 0.3333, 0.5, 0.3471], ["N", 0.5, 0.8333, 0.3471], ["N", 0.5, 0.3333, 0.3471], ["N", 0.6667, 0.6667, 0.3471], ["N", 0.8333, 1.0, 0.3471], ["N", 0.6667, 0.1667, 0.3471], ["N", 0.8333, 0.5, 0.3471], ["N", 0.0, 0.8333, 0.3471], ["N", 1.0, 0.3333, 0.3471], ["H", 0.3333, 1.0, 0.3263], ["H", 0.1667, 0.1667, 0.3263], ["H", 0.3333, 0.5, 0.3263], ["H", 0.5, 0.8333, 0.3263], ["H", 0.6667, 0.6667, 0.3263], ["H", 0.6667, 0.1667, 0.3263], ["H", 0.8333, 0.5, 0.3263], ["H", 0.0, 0.8333, 0.3263], ["H", 1.0, 0.3333, 0.3263], ["Ga", 0.9997, 0.5004, 0.0008], ["Ga", 0.165, 0.8329, 0.001], ["Ga", 0.9968, 0.997, 0.9989], ["Ga", 0.1691, 0.3329, 0.9992], ["Ga", 0.3337, 0.6682, 0.0015], ["Ga", 0.3328, 0.1684, 1.0], ["Ga", 0.4994, 0.5012, 0.9988], ["Ga", 0.6673, 0.8373, 0.0005], ["Ga", 0.4964, 0.9986, 0.0011], ["Ga", 0.6653, 0.3359, 0.9998], ["Ga", 0.8319, 0.6667, 0.0021], ["Ga", 0.8344, 0.169, 0.9998], ["N", 0.1662, 0.6666, 0.0139], ["N", 0.3306, 0.0004, 0.0136], ["N", 0.164, 0.1637, 0.0123], ["N", 0.3343, 0.5013, 0.0127], ["N", 0.5011, 0.8358, 0.0137], ["N", 0.4992, 0.3361, 0.0132], ["N", 0.6647, 0.668, 0.0129], ["N", 0.8346, 0.0038, 0.0132], ["N", 0.6658, 0.1675, 0.0123], ["N", 0.8312, 0.4986, 0.0137], ["N", 0.9993, 0.833, 0.0135], ["N", 0.0028, 0.3345, 0.0124], ["Ga", 0.1665, 0.6667, 0.0532], ["Ga", 0.3328, 0.0003, 0.0531], ["Ga", 0.1661, 0.1659, 0.0523], ["Ga", 0.3337, 0.4999, 0.0526], ["Ga", 0.5005, 0.834, 0.0532], ["Ga", 0.5, 0.334, 0.0527], ["Ga", 0.6657, 0.6664, 0.0528], ["Ga", 0.834, 0.0008, 0.0527], ["Ga", 0.6668, 0.167, 0.0525], ["Ga", 0.8328, 0.4994, 0.0532], ["Ga", 0.0003, 0.8339, 0.0531], ["Ga", 0.0008, 0.3335, 0.0525], ["N", 0.0, 0.5, 0.066], ["N", 0.1667, 0.8333, 0.066], ["N", 0.0, 0.0, 0.066], ["N", 0.1667, 0.3333, 0.066], ["N", 0.3333, 0.6667, 0.066], ["N", 0.3333, 0.1667, 0.066], ["N", 0.5, 0.5, 0.066], ["N", 0.6667, 0.8333, 0.066], ["N", 0.5, 0.0, 0.066], ["N", 0.6667, 0.3333, 0.066], ["N", 0.8333, 0.6667, 0.066], ["N", 0.8333, 0.1667, 0.066], ["Ga", 0.0, 0.5, 0.1059], ["Ga", 0.1667, 0.8333, 0.1059], ["Ga", 0.0, 0.0, 0.1059], ["Ga", 0.1667, 0.3333, 0.1059], ["Ga", 0.3333, 0.6667, 0.1059], ["Ga", 0.3333, 0.1667, 0.1059], ["Ga", 0.5, 0.5, 0.1059], ["Ga", 0.6667, 0.8333, 0.1059], ["Ga", 0.5, 0.0, 0.1059], ["Ga", 0.6667, 0.3333, 0.1059], ["Ga", 0.8333, 0.6667, 0.1059], ["Ga", 0.8333, 0.1667, 0.1059], ["N", 0.1667, 0.6667, 0.1189], ["N", 0.3333, 1.0, 0.1189], ["N", 0.1667, 0.1667, 0.1189], ["N", 0.3333, 0.5, 0.1189], ["N", 0.5, 0.8333, 0.1189], ["N", 0.5, 0.3333, 0.1189], ["N", 0.6667, 0.6667, 0.1189], ["N", 0.8333, 1.0, 0.1189], ["N", 0.6667, 0.1667, 0.1189], ["N", 0.8333, 0.5, 0.1189], ["N", 0.0, 0.8333, 0.1189], ["N", 1.0, 0.3333, 0.1189], ["Ga", 0.1667, 0.6667, 0.1588], ["Ga", 0.3333, 1.0, 0.1588], ["Ga", 0.1667, 0.1667, 0.1588], ["Ga", 0.3333, 0.5, 0.1588], ["Ga", 0.5, 0.8333, 0.1588], ["Ga", 0.5, 0.3333, 0.1588], ["Ga", 0.6667, 0.6667, 0.1588], ["Ga", 0.8333, 1.0, 0.1588], ["Ga", 0.6667, 0.1667, 0.1588], ["Ga", 0.8333, 0.5, 0.1588], ["Ga", 0.0, 0.8333, 0.1588], ["Ga", 1.0, 0.3333, 0.1588], ["N", 0.0, 0.5, 0.1718], ["N", 0.1667, 0.8333, 0.1718], ["N", 0.0, 0.0, 0.1718], ["N", 0.1667, 0.3333, 0.1718], ["N", 0.3333, 0.6667, 0.1718], ["N", 0.3333, 0.1667, 0.1718], ["N", 0.5, 0.5, 0.1718], ["N", 0.6667, 0.8333, 0.1718], ["N", 0.5, 0.0, 0.1718], ["N", 0.6667, 0.3333, 0.1718], ["N", 0.8333, 0.6667, 0.1718], ["N", 0.8333, 0.1667, 0.1718], ["Ga", 0.0, 0.5, 0.2117], ["Ga", 0.1667, 0.8333, 0.2117], ["Ga", 0.0, 0.0, 0.2117], ["Ga", 0.1667, 0.3333, 0.2117], ["Ga", 0.3333, 0.6667, 0.2117], ["Ga", 0.3333, 0.1667, 0.2117], ["Ga", 0.5, 0.5, 0.2117], ["Ga", 0.6667, 0.8333, 0.2117], ["Ga", 0.5, 0.0, 0.2117], ["Ga", 0.6667, 0.3333, 0.2117], ["Ga", 0.8333, 0.6667, 0.2117], ["Ga", 0.8333, 0.1667, 0.2117], ["N", 0.1667, 0.6667, 0.2248], ["N", 0.3333, 1.0, 0.2248], ["N", 0.1667, 0.1667, 0.2248], ["N", 0.3333, 0.5, 0.2248], ["N", 0.5, 0.8333, 0.2248], ["N", 0.5, 0.3333, 0.2248], ["N", 0.6667, 0.6667, 0.2248], ["N", 0.8333, 1.0, 0.2248], ["N", 0.6667, 0.1667, 0.2248], ["N", 0.8333, 0.5, 0.2248], ["N", 0.0, 0.8333, 0.2248], ["N", 1.0, 0.3333, 0.2248], ["H", 0.3333, 1.0, 0.2456], ["H", 0.1667, 0.1667, 0.2456], ["H", 0.3333, 0.5, 0.2456], ["H", 0.5, 0.8333, 0.2456], ["H", 0.6667, 0.6667, 0.2456], ["H", 0.6667, 0.1667, 0.2456], ["H", 0.8333, 0.5, 0.2456], ["H", 0.0, 0.8333, 0.2456], ["H", 1.0, 0.3333, 0.2456], ["Nb", 0.3968, 0.2716, 0.8844], ["Ti", 0.3068, 0.6935, 0.8357], ["O", 0.1173, 0.4807, 0.7508], ["O", 0.1864, 0.0274, 0.6543], ["Nb", 0.8351, 0.1818, 0.925], ["Ti", 0.1415, 0.5496, 0.6263], ["O", 0.6799, 0.8542, 0.9634], ["O", 0.1777, 0.2878, 0.6917], ["O", 0.4152, 0.0414, 0.8169], ["Ti", 0.4554, 0.8581, 0.6889], ["O", 0.9866, 0.3399, 0.907], ["Ti", 0.3291, 0.3913, 0.9361], ["O", 0.0516, 0.8316, 0.8588], ["O", 0.5299, 0.2148, 0.7764], ["O", 0.6565, 0.8444, 0.6078], ["O", 0.1033, 0.2388, 0.7464], ["O", 0.357, 0.9322, 0.6601], ["O", 0.2051, 0.334, 0.9627], ["Ti", 0.936, 0.6831, 0.8812], ["O", 0.5098, 0.421, 0.9124], ["Nb", 0.8675, 0.6025, 0.6446], ["O", 0.0385, 0.173, 0.6478], ["O", 0.8312, 0.6623, 0.9639], ["O", 0.7113, 0.3909, 0.8163], ["O", 0.9826, 0.9691, 0.6093], ["O", 0.6763, 0.49, 0.6502], ["O", 0.283, 0.5072, 0.9187], ["O", 0.3789, 0.1686, 0.6107], ["O", 0.8403, 0.0221, 0.9169], ["Ti", 0.6567, 0.5388, 0.9347], ["O", 0.8619, 0.6502, 0.609], ["O", 0.8127, 0.5227, 0.9204], ["O", 0.291, 0.6695, 0.6081], ["O", 0.0525, 0.8253, 0.7261], ["Nb", 0.7786, 0.2676, 0.63], ["O", 0.3699, 0.9579, 0.7092], ["O", 0.1948, 0.7547, 0.8219], ["O", 0.3615, 0.1795, 0.9628], ["O", 0.6213, 0.0636, 0.8632], ["Ti", 0.5065, 0.3609, 0.6333], ["O", 0.421, 0.3818, 0.8539], ["O", 0.6804, 0.11, 0.8065], ["Ti", 0.3474, 0.1375, 0.7922], ["O", 0.2472, 0.0241, 0.7655], ["O", 0.0016, 0.7815, 0.9131], ["Ti", 0.814, 0.8775, 0.9411], ["O", 0.6564, 0.1406, 0.9162], ["O", 0.6293, 0.9647, 0.7008], ["O", 0.7944, 0.9524, 0.6578], ["O", 0.2822, 0.7949, 0.7552], ["O", 0.5163, 0.4687, 0.6063], ["Nb", 0.2209, 0.9238, 0.8404], ["Nb", 0.3983, 0.4932, 0.7961], ["O", 0.4419, 0.1538, 0.9123], ["O", 0.5916, 0.3148, 0.8689], ["Nb", 0.3302, 0.0703, 0.6809], ["O", 0.9652, 0.9598, 0.9625], ["O", 0.2828, 0.5319, 0.817], ["O", 0.4757, 0.2174, 0.6657], ["O", 0.3682, 0.3726, 0.6509], ["Ti", 0.2316, 0.9182, 0.7366], ["O", 0.8306, 0.2868, 0.7633], ["O", 0.8454, 0.1903, 0.9621], ["Ti", 0.3128, 0.812, 0.9455], ["O", 0.8669, 0.4085, 0.6559], ["O", 0.0074, 0.5728, 0.8798], ["Ti", 0.0329, 0.5383, 0.6848], ["O", 0.9865, 0.5167, 0.964], ["O", 0.9085, 0.7842, 0.6586], ["O", 0.3664, 0.8798, 0.8591], ["O", 0.495, 0.9822, 0.6091], ["O", 0.195, 0.0428, 0.8182], ["O", 0.2543, 0.2562, 0.907], ["Ti", 0.3443, 0.9905, 0.6241], ["Nb", 0.9689, 0.3017, 0.7392], ["O", 0.3973, 0.5875, 0.7637], ["Ti", 0.9175, 0.7793, 0.6994], ["Nb", 0.1424, 0.525, 0.8991], ["Ti", 0.1959, 0.3451, 0.6531], ["O", 0.764, 0.7863, 0.7096], ["O", 0.4154, 0.711, 0.7115], ["Nb", 0.9908, 0.9885, 0.6461], ["O", 0.464, 0.9961, 0.9633], ["O", 0.8337, 0.1641, 0.6079], ["Nb", 0.4772, 0.0294, 0.8878], ["O", 0.9903, 0.9817, 0.6912], ["O", 0.2448, 0.0924, 0.714], ["O", 0.9752, 0.4649, 0.6069], ["O", 0.5037, 0.5006, 0.9606], ["O", 0.5661, 0.5478, 0.8133], ["O", 0.3495, 0.7032, 0.9646], ["O", 0.1632, 0.6426, 0.7085], ["Ti", 0.5421, 0.9901, 0.8292], ["O", 0.0697, 0.646, 0.649], ["O", 0.484, 0.8073, 0.8221], ["Ti", 0.1059, 0.152, 0.7147], ["Ti", 0.503, 0.1691, 0.9476], ["O", 0.1599, 0.4872, 0.6619], ["Nb", 0.2852, 0.6442, 0.7406], ["Ti", 0.6344, 0.9351, 0.635], ["O", 0.1942, 0.8679, 0.6072], ["Ti", 0.7906, 0.9568, 0.697], ["O", 0.6678, 0.1143, 0.6505], ["O", 0.9009, 0.1151, 0.7175], ["O", 0.6633, 0.3145, 0.6095], ["O", 0.4149, 0.8858, 0.9124], ["O", 0.7632, 0.6036, 0.8612], ["O", 0.1738, 0.3869, 0.6141], ["Nb", 0.9689, 0.645, 0.9418], ["O", 0.1602, 0.8145, 0.963], ["O", 0.9052, 0.6083, 0.69], ["O", 0.3375, 0.3039, 0.7915], ["O", 0.7116, 0.7044, 0.9212], ["Nb", 0.6286, 0.4518, 0.8426], ["O", 0.9521, 0.3773, 0.7071], ["O", 0.5014, 0.8077, 0.6563], ["O", 0.1585, 0.6643, 0.9238], ["Ti", 0.696, 0.2612, 0.7897], ["O", 0.3326, 0.0776, 0.8694], ["O", 0.6471, 0.3285, 0.9619], ["O", 0.2528, 0.5907, 0.8684]]}, "definitions": "The barrier for holes is the channel's valence edge less the insulator's, and that for electrons is the insulator's conduction edge less the channel's. By our own rule, the glass's valence edge passes over one filled level for every 20 anions, which in oxides usually puts it 0.2 to 0.7 eV under the highest, and with nitrogen can put it further. Its conduction edge passes over up to as many empty levels that are spread over fewer than ten atoms.", "run_times": ["r²SCAN and HSE06 on the channel's crystal (4 atoms): 11 s on 16 vCPUs (Intel Xeon).", "melt, quench and vibrations of the glass with PET-MAD, 6 runs (96 atoms): 1,550 to 1,651 s each on 4 vCPUs (AMD EPYC).", "r²SCAN relaxation of the glass in the DFT code, 6 runs (96 atoms): 234 to 542 s each on 16 vCPUs (AMD EPYC).", "levels of the glass in the DFT code, once with HSE06 and twice with dielectric-dependent PBE0, 6 runs (96 atoms): 279 to 1,022 s each on 16 vCPUs (AMD EPYC, Intel Xeon).", "melt and quench of the insulator on the channel with PET-MAD, 10 runs (289 atoms): 921 to 1,795 s each on 16 vCPUs (AMD EPYC).", "r²SCAN relaxation of the stack in the DFT code, 10 runs (379 atoms): 476 to 1,915 s each on 16 vCPUs (AMD EPYC, Intel Xeon)."]}